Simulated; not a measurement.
{"material": "monolayer PtSe₂ on Bi(01-12)", "family": "contacts to monolayer semiconductors", "design": {"channel": "PtSe2", "contact": "Bi", "face": "(01-12)"}, "system": "monolayer PtSe₂ on Bi(01-12)", "channel": "PtSe₂", "contact": "Bi", "contact_structure": "arsenic type", "contact_face": "(01-12)", "method": "One unstrained sheet on a slab of the contact, relaxed in r²SCAN+rVV10 by our DFT code, with 0.1 eV of Gaussian smearing, from a structure that the learned potential PET-MAD had chosen and relaxed. The Fermi level and the electrostatic potential are from r²SCAN+rVV10 single points in our DFT code. The work of separation is from r²SCAN+rVV10 single points on the whole and its two parts, in our DFT code. The free sheet's HSE06 band edges, from our DFT code, with corrections for spin–orbit coupling and the k-mesh from r²SCAN+rVV10 in VASP 6.6.1 (our patched build), are placed by the electrostatic potential at the sheet's innermost atoms. The values are the cells' weighted mean.", "check_against_measurements": {"summary": "Against published spectra of 18 monolayers on clean conductors (such as those of Bruix et al.), hole barriers were 0.20 eV off (root mean square, and 0.64 at worst), and the change from one channel to another 0.13 eV off, while three monolayer transistors' electron barriers (Xing et al. and Liu et al.) were 0.16 to 0.63 eV under the calculated ones. The change from one contact to another is much less sure: in those spectra it was 0.23 eV off, no better than predicting no change (0.20), and in devices, mostly of thicker flakes that were calculated as one sheet, it was 0.34 eV off against 0.42, a gain that rests on one laboratory's series, with only 5 of 14 large calculated changes measured at half their size or more. One more measured contact gave no result, as its relaxation didn't settle. A later comparison, with one spectrum each of MoSSe, WSSe, PtTe₂, phosphorene, arsenene and PbI₂ (such as that of Sakano et al.), was worse: their hole barriers were 0.38 eV off (0.73 for phosphorene), and a change of channel 0.41 eV, against 0.73 for predicting none. Beyond those, only the dichalcogenides of Mo and W, PtSe₂, InSe and GaSe were compared. The other properties, the metallic compounds and most of the other contacts weren't.", "properties": {"electron barrier": {"bar": "missed, with an error of 0.23 eV in a change of contact in spectra, against 0.20 for predicting no change, though it met the bar in devices and, over all the spectra, for a change of channel", "least_change_taken_as_resolved": "0.45 eV"}, "hole barrier": {"bar": "missed, with an error of 0.23 eV in a change of contact in spectra, against 0.20 for predicting no change, though it met the bar in devices and, over all the spectra, for a change of channel", "least_change_taken_as_resolved": "0.45 eV"}}, "failed": {"a barrier's change between two contacts, against spectra": "an error in a change of 0.23 eV, against a bar of 0.40 and 0.20 for predicting no change, though it beat that against devices"}}, "limits": "This is an ideal, clean and static contact to an undoped sheet, unlike a metal that is evaporated straight onto one. The free sheet's edges are moved rigidly, which leaves out the contact's screening of the gap and the mixing of their states. Barriers read from transistors can be far lower. Only pure Fe, Co and Ni have spin, and no charge density wave is looked for, though a contact's free top layer can relax into one. The sheet can shift one thin slab's work function by up to about 0.3 eV.", "definitions": "The electron barrier is the sheet's conduction edge less the Fermi level, and the hole barrier the Fermi level less its valence edge. The spacing is between the two facing planes of atoms. The work of separation parts the two without letting either relax.", "free_sheet": {"structure": "1T", "lattice_A": [3.684, 3.684], "ionisation_energy_eV": 5.874, "electron_affinity_eV": 4.133}, "values": {"electron_barrier_eV": 0.633, "hole_barrier_eV": 1.109, "work_function_of_slab_underside_eV": 4.165, "vacuum_level_change_on_adding_sheet_eV": 0.575, "rigid_work_of_separation_J_per_m2": 0.409, "spacing_between_outer_planes_A": 3.113}, "cells": [{"contact_thickness": "6 planes", "contact_strains": [0.031, -0.0339], "area_A2": 129.32, "weight": 0.5, "values": {"electron_barrier_eV": 0.748, "hole_barrier_eV": 0.993, "work_function_of_slab_underside_eV": 4.297, "vacuum_level_change_on_adding_sheet_eV": 0.563, "rigid_work_of_separation_J_per_m2": 0.394, "spacing_between_outer_planes_A": 3.238}, "largest_force_eV_per_A": 0.029, "structure_from_learned_potential": {"cell_A": [[-1.842, 9.572, 0.0], [-12.896, -3.191, 0.0], [0.0, 0.0, 26.224]], "symbols": ["Pt", "Se", "Se", "Pt", "Se", "Se", "Pt", "Se", "Se", "Pt", "Se", "Se", "Pt", "Se", "Se", "Pt", "Se", "Se", "Pt", "Se", "Se", "Pt", "Se", "Se", "Pt", "Se", "Se", "Pt", "Se", "Se", "Pt", "Se", "Se", "Bi", "Bi", "Bi", "Bi", "Bi", "Bi", "Bi", "Bi", "Bi", "Bi", "Bi", "Bi", "Bi", "Bi", "Bi", "Bi", "Bi", "Bi", "Bi", "Bi", "Bi", "Bi", "Bi", "Bi", "Bi", "Bi", "Bi", "Bi", "Bi", "Bi", "Bi", "Bi", "Bi", "Bi", "Bi", "Bi"], "positions_A": [[-16.336, 1.298, 17.86], [-16.33, 3.421, 19.202], [-14.483, 2.356, 16.542], [-18.17, 4.491, 17.88], [-18.169, 6.627, 19.224], [-16.34, 5.547, 16.546], [-12.648, 1.296, 17.868], [-12.656, 3.424, 19.212], [-10.807, 2.372, 16.539], [-14.491, 4.488, 17.862], [-14.481, 6.626, 19.195], [-12.632, 5.545, 16.556], [-16.324, 7.686, 17.871], [-16.342, 9.816, 19.214], [-14.494, 8.752, 16.514], [-8.963, 1.303, 17.863], [-8.954, 3.439, 19.207], [-7.113, 2.353, 16.558], [-10.798, 4.488, 17.876], [-10.821, 6.625, 19.207], [-8.957, 5.555, 16.531], [-12.646, 7.691, 17.845], [-12.647, 9.811, 19.194], [-10.795, 8.744, 16.525], [-5.278, 1.294, 17.884], [-5.284, 3.433, 19.209], [-3.427, 2.355, 16.555], [-7.113, 4.503, 17.862], [-7.127, 6.625, 19.214], [-5.277, 5.561, 16.522], [-8.967, 7.676, 17.867], [-8.977, 9.799, 19.21], [-7.112, 8.748, 16.557], [-1.043, 5.137, 13.418], [-0.125, 0.427, 13.407], [-5.341, 4.139, 13.407], [-4.432, -0.701, 13.432], [-9.665, 3.041, 13.413], [-8.715, -1.753, 13.416], [-2.71, 2.63, 13.483], [-3.595, 7.472, 13.501], [-6.993, 1.629, 13.503], [-7.912, 6.339, 13.482], [-11.279, 0.498, 13.491], [-12.226, 5.318, 13.499], [-11.257, -0.006, 10.277], [-12.178, 4.781, 10.277], [-2.66, 2.122, 10.277], [-3.581, 6.908, 10.277], [-6.958, 1.058, 10.277], [-7.88, 5.844, 10.277], [-0.114, 0.59, 10.178], [-1.035, 5.377, 10.178], [-4.412, -0.473, 10.178], [-5.333, 4.313, 10.178], [-8.711, -1.537, 10.178], [-9.632, 3.25, 10.178], [-8.697, -1.606, 7.0], [-9.618, 3.18, 7.0], [-0.1, 0.521, 7.0], [-1.021, 5.307, 7.0], [-4.399, -0.543, 7.0], [-5.32, 4.244, 7.0], [-12.292, 5.371, 7.145], [-11.371, 0.585, 7.145], [-3.695, 7.498, 7.145], [-2.774, 2.712, 7.145], [-7.993, 6.435, 7.145], [-7.072, 1.649, 7.145]]}, "structure_after_dft": {"cell_A": [[-1.842, 9.572, 0.0], [-12.896, -3.191, 0.0], [0.0, 0.0, 26.224]], "symbols": ["Pt", "Se", "Se", "Pt", "Se", "Se", "Pt", "Se", "Se", "Pt", "Se", "Se", "Pt", "Se", "Se", "Pt", "Se", "Se", "Pt", "Se", "Se", "Pt", "Se", "Se", "Pt", "Se", "Se", "Pt", "Se", "Se", "Pt", "Se", "Se", "Bi", "Bi", "Bi", "Bi", "Bi", "Bi", "Bi", "Bi", "Bi", "Bi", "Bi", "Bi", "Bi", "Bi", "Bi", "Bi", "Bi", "Bi", "Bi", "Bi", "Bi", "Bi", "Bi", "Bi", "Bi", "Bi", "Bi", "Bi", "Bi", "Bi", "Bi", "Bi", "Bi", "Bi", "Bi", "Bi"], "positions_A": [[-16.461, 1.363, 17.925], [-16.462, 3.482, 19.264], [-14.612, 2.433, 16.616], [-18.297, 4.558, 17.942], [-18.293, 6.686, 19.287], [-16.454, 5.627, 16.62], [-12.776, 1.36, 17.941], [-12.782, 3.484, 19.284], [-10.93, 2.437, 16.623], [-14.614, 4.557, 17.949], [-14.596, 6.693, 19.274], [-12.765, 5.61, 16.632], [-16.45, 7.749, 17.954], [-16.468, 9.882, 19.274], [-14.619, 8.81, 16.597], [-9.086, 1.37, 17.945], [-9.066, 3.503, 19.282], [-7.241, 2.427, 16.625], [-10.927, 4.553, 17.965], [-10.938, 6.693, 19.274], [-9.094, 5.606, 16.61], [-12.77, 7.753, 17.925], [-12.775, 9.872, 19.265], [-10.926, 8.821, 16.602], [-5.404, 1.362, 17.958], [-5.4, 3.502, 19.27], [-3.56, 2.411, 16.625], [-7.238, 4.564, 17.934], [-7.25, 6.686, 19.268], [-5.402, 5.63, 16.59], [-9.094, 7.739, 17.932], [-9.099, 9.86, 19.273], [-7.246, 8.814, 16.622], [-1.011, 5.055, 13.357], [-0.111, 0.25, 13.394], [-5.33, 3.969, 13.388], [-4.386, -0.789, 13.368], [-9.617, 2.923, 13.385], [-8.701, -1.876, 13.368], [-2.682, 2.55, 13.287], [-3.62, 7.313, 13.305], [-6.999, 1.46, 13.288], [-7.899, 6.278, 13.313], [-11.284, 0.416, 13.325], [-12.213, 5.189, 13.276], [-11.257, -0.006, 10.166], [-12.178, 4.781, 10.166], [-2.66, 2.122, 10.166], [-3.581, 6.908, 10.166], [-6.958, 1.058, 10.166], [-7.88, 5.844, 10.166], [-0.114, 0.59, 10.202], [-1.035, 5.377, 10.202], [-4.412, -0.473, 10.202], [-5.333, 4.313, 10.202], [-8.711, -1.537, 10.202], [-9.632, 3.25, 10.202], [-8.697, -1.606, 7.05], [-9.618, 3.18, 7.05], [-0.1, 0.521, 7.05], [-1.021, 5.307, 7.05], [-4.399, -0.543, 7.05], [-5.32, 4.244, 7.05], [-12.292, 5.371, 7.019], [-11.371, 0.585, 7.019], [-3.695, 7.498, 7.019], [-2.774, 2.712, 7.019], [-7.993, 6.435, 7.019], [-7.072, 1.649, 7.019]]}}, {"contact_thickness": "8 planes", "contact_strains": [0.031, -0.0339], "area_A2": 129.32, "weight": 0.5, "values": {"electron_barrier_eV": 0.517, "hole_barrier_eV": 1.224, "work_function_of_slab_underside_eV": 4.032, "vacuum_level_change_on_adding_sheet_eV": 0.588, "rigid_work_of_separation_J_per_m2": 0.423, "spacing_between_outer_planes_A": 2.988}, "largest_force_eV_per_A": 0.011, "structure_from_learned_potential": {"cell_A": [[-1.842, 9.572, 0.0], [-12.896, -3.191, 0.0], [0.0, 0.0, 29.528]], "symbols": ["Pt", "Se", "Se", "Pt", "Se", "Se", "Pt", "Se", "Se", "Pt", "Se", "Se", "Pt", "Se", "Se", "Pt", "Se", "Se", "Pt", "Se", "Se", "Pt", "Se", "Se", "Pt", "Se", "Se", "Pt", "Se", "Se", "Pt", "Se", "Se", "Bi", "Bi", "Bi", "Bi", "Bi", "Bi", "Bi", "Bi", "Bi", "Bi", "Bi", "Bi", "Bi", "Bi", "Bi", "Bi", "Bi", "Bi", "Bi", "Bi", "Bi", "Bi", "Bi", "Bi", "Bi", "Bi", "Bi", "Bi", "Bi", "Bi", "Bi", "Bi", "Bi", "Bi", "Bi", "Bi", "Bi", "Bi", "Bi", "Bi", "Bi", "Bi", "Bi", "Bi", "Bi", "Bi", "Bi", "Bi"], "positions_A": [[-13.288, 8.199, 21.182], [-13.287, 10.324, 22.52], [-11.44, 9.262, 19.856], [-15.132, 11.384, 21.189], [-15.137, 13.509, 22.528], [-13.295, 12.45, 19.858], [-9.607, 8.193, 21.19], [-9.609, 10.32, 22.522], [-7.767, 9.251, 19.86], [-11.448, 11.387, 21.183], [-11.444, 13.513, 22.526], [-9.605, 12.455, 19.86], [-13.291, 14.574, 21.196], [-13.294, 16.704, 22.528], [-11.454, 15.633, 19.866], [-5.922, 8.196, 21.188], [-5.922, 10.322, 22.526], [-4.082, 9.263, 19.858], [-7.766, 11.383, 21.188], [-7.764, 13.512, 22.522], [-5.924, 12.448, 19.871], [-9.603, 14.58, 21.188], [-9.605, 16.705, 22.528], [-7.762, 15.645, 19.855], [-2.238, 8.195, 21.186], [-2.232, 10.326, 22.52], [-0.391, 9.26, 19.869], [-4.078, 11.387, 21.191], [-4.081, 13.514, 22.528], [-2.239, 12.448, 19.854], [-5.922, 14.58, 21.186], [-5.921, 16.707, 22.521], [-4.077, 15.638, 19.863], [-1.025, 5.031, 16.624], [-0.095, 0.241, 16.633], [-5.314, 3.958, 16.633], [-4.402, -0.814, 16.624], [-9.614, 2.914, 16.629], [-8.698, -1.89, 16.631], [-2.66, 2.47, 16.689], [-3.596, 7.267, 16.703], [-6.97, 1.411, 16.695], [-7.883, 6.202, 16.695], [-11.265, 0.364, 16.706], [-12.183, 5.126, 16.69], [-11.257, -0.006, 13.642], [-12.178, 4.781, 13.642], [-2.66, 2.122, 13.642], [-3.581, 6.908, 13.642], [-6.958, 1.058, 13.642], [-7.88, 5.844, 13.642], [-0.114, 0.59, 13.578], [-1.035, 5.377, 13.578], [-4.412, -0.473, 13.578], [-5.333, 4.313, 13.578], [-8.711, -1.537, 13.578], [-9.632, 3.25, 13.578], [-8.697, -1.606, 10.056], [-9.618, 3.18, 10.056], [-0.1, 0.521, 10.056], [-1.021, 5.307, 10.056], [-4.399, -0.543, 10.056], [-5.32, 4.244, 10.056], [-12.292, 5.371, 10.128], [-11.371, 0.585, 10.128], [-3.695, 7.498, 10.128], [-2.774, 2.712, 10.128], [-7.993, 6.435, 10.128], [-7.072, 1.649, 10.128], [-7.98, 6.365, 7.102], [-7.059, 1.579, 7.102], [-12.278, 5.302, 7.102], [-11.357, 0.515, 7.102], [-3.681, 7.429, 7.102], [-2.76, 2.643, 7.102], [-9.732, 3.77, 7.0], [-8.811, -1.016, 7.0], [-1.135, 5.898, 7.0], [-0.214, 1.111, 7.0], [-5.434, 4.834, 7.0], [-4.512, 0.048, 7.0]]}, "structure_after_dft": {"cell_A": [[-1.842, 9.572, 0.0], [-12.896, -3.191, 0.0], [0.0, 0.0, 29.528]], "symbols": ["Pt", "Se", "Se", "Pt", "Se", "Se", "Pt", "Se", "Se", "Pt", "Se", "Se", "Pt", "Se", "Se", "Pt", "Se", "Se", "Pt", "Se", "Se", "Pt", "Se", "Se", "Pt", "Se", "Se", "Pt", "Se", "Se", "Pt", "Se", "Se", "Bi", "Bi", "Bi", "Bi", "Bi", "Bi", "Bi", "Bi", "Bi", "Bi", "Bi", "Bi", "Bi", "Bi", "Bi", "Bi", "Bi", "Bi", "Bi", "Bi", "Bi", "Bi", "Bi", "Bi", "Bi", "Bi", "Bi", "Bi", "Bi", "Bi", "Bi", "Bi", "Bi", "Bi", "Bi", "Bi", "Bi", "Bi", "Bi", "Bi", "Bi", "Bi", "Bi", "Bi", "Bi", "Bi", "Bi", "Bi"], "positions_A": [[-13.264, 8.192, 21.164], [-13.255, 10.32, 22.49], [-11.413, 9.239, 19.818], [-15.11, 11.369, 21.155], [-15.131, 13.486, 22.488], [-13.272, 12.444, 19.816], [-9.582, 8.179, 21.16], [-9.602, 10.299, 22.485], [-7.739, 9.244, 19.821], [-11.428, 11.374, 21.146], [-11.426, 13.496, 22.483], [-9.585, 12.453, 19.83], [-13.276, 14.561, 21.174], [-13.264, 16.694, 22.493], [-11.438, 15.617, 19.84], [-5.899, 8.181, 21.149], [-5.909, 10.298, 22.488], [-4.06, 9.26, 19.818], [-7.75, 11.37, 21.169], [-7.74, 13.504, 22.488], [-5.915, 12.438, 19.852], [-9.581, 14.571, 21.165], [-9.568, 16.699, 22.495], [-7.732, 15.619, 19.819], [-2.221, 8.183, 21.155], [-2.212, 10.312, 22.482], [-0.381, 9.26, 19.846], [-4.06, 11.374, 21.17], [-4.047, 13.504, 22.497], [-2.216, 12.426, 19.827], [-5.896, 14.567, 21.164], [-5.901, 16.694, 22.486], [-4.048, 15.621, 19.822], [-1.029, 5.052, 16.478], [-0.09, 0.2, 16.488], [-5.324, 3.922, 16.49], [-4.392, -0.796, 16.478], [-9.605, 2.891, 16.483], [-8.712, -1.897, 16.484], [-2.646, 2.496, 16.823], [-3.627, 7.263, 16.856], [-6.988, 1.382, 16.839], [-7.884, 6.251, 16.843], [-11.292, 0.387, 16.859], [-12.178, 5.112, 16.822], [-11.257, -0.006, 13.796], [-12.178, 4.781, 13.796], [-2.66, 2.122, 13.796], [-3.581, 6.908, 13.796], [-6.958, 1.058, 13.796], [-7.88, 5.844, 13.796], [-0.114, 0.59, 13.447], [-1.035, 5.377, 13.447], [-4.412, -0.473, 13.447], [-5.333, 4.313, 13.447], [-8.711, -1.537, 13.447], [-9.632, 3.25, 13.447], [-8.697, -1.606, 9.912], [-9.618, 3.18, 9.912], [-0.1, 0.521, 9.912], [-1.021, 5.307, 9.912], [-4.399, -0.543, 9.912], [-5.32, 4.244, 9.912], [-12.292, 5.371, 10.329], [-11.371, 0.585, 10.329], [-3.695, 7.498, 10.329], [-2.774, 2.712, 10.329], [-7.993, 6.435, 10.329], [-7.072, 1.649, 10.329], [-7.98, 6.365, 7.314], [-7.059, 1.579, 7.314], [-12.278, 5.302, 7.314], [-11.357, 0.515, 7.314], [-3.681, 7.429, 7.314], [-2.76, 2.643, 7.314], [-9.732, 3.77, 6.876], [-8.811, -1.016, 6.876], [-1.135, 5.898, 6.876], [-0.214, 1.111, 6.876], [-5.434, 4.834, 6.876], [-4.512, 0.048, 6.876]]}}], "notes_on_the_results": {"notes": ["in the first cell, the slab no longer has its crystal's structure, since two of its planes that were built 0.21 Å apart are now nearly level (0.04 Å apart)", "in the second cell, the slab no longer has its crystal's structure, since two of its planes that were built 0.21 Å apart have changed places, and lie 0.42 Å apart"]}, "run_times": ["starting structure from the learned potential PET-MAD, 2 runs (69 to 81 atoms): 48 to 49 s each on 16 vCPUs (AMD EPYC).", "r²SCAN+rVV10 relaxation in our DFT code, 2 runs (69 to 81 atoms): 684 to 1,243 s each on 16 vCPUs (AMD EPYC).", "r²SCAN+rVV10 single point in our DFT code, 2 runs (69 to 81 atoms): 110 to 131 s each on 60 vCPUs (AMD EPYC).", "r²SCAN+rVV10 single points on the whole and its two parts in our DFT code (69 atoms): 113 s on 16 vCPUs (AMD EPYC).", "r²SCAN+rVV10 single points on the whole and its two parts in our DFT code (81 atoms): 218 s on 16 vCPUs (AMD EPYC)."]}